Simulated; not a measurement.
{"formula": "La3WN5", "space_group": "I4/mcm", "property": "Seebeck coefficient against doping and temperature", "of": {"carriers": "electrons"}, "method": {"name": "Boltzmann equation at a constant relaxation time, on r²SCAN's bands with spin–orbit coupling", "program": "The DFT code and BoltzTraP2 26.3.1", "known_error": "In our only tests with gaps over 1 eV in r²SCAN, on three oxides and TiCoSb, whose gaps reach 2.2 eV, it fell short of all 14 measured coefficients, typically by a third."}, "notes": ["BoltzTraP2 interpolated the bands from 227 k-points that symmetry leaves distinct, and misses further points near the edges by about 1 meV.", "Each mass is that of one parabolic band with as many electrons and the same conductivity or Seebeck coefficient. Those are of the electrons alone, and count the undoped crystal's own among them.", "The values without an axis are for grains of all orientations side by side.", "While one sign of carrier conducts, the coefficient depends on how the relaxation time changes with energy, and not on its length. The second set of values has scattering in proportion to the density of states, which in doped crystals missed measurements by more, nearly always falling short, and sometimes had the wrong sign.", "The highest power factor is sought among the dopings of 10¹⁷ to 10²¹ per cm³ that give the coefficient the carriers' own sign, and leave the Fermi level within 0.5 eV of the gap.", "Doping only moves the Fermi level in the static crystal's bands, which is crude at 10²¹ per cm³. Phonon drag and polarons are left out, and whether the crystal can be so doped or so heated isn't calculated."], "caution": "Some of these results are doubtful; see the notes after them.", "values": {"net_doping_per_cm3": [1e+18, 1e+19, 1e+20, 1e+21], "seebeck_coefficient_microvolt_per_K": {"300 K": [-645, -447, -257, -98], "600 K": [-731, -534, -337, -146], "900 K": [-180, -547, -368, -169]}, "seebeck_coefficient_with_scattering_by_density_of_states_microvolt_per_K": {"300 K": [-558, -362, -185, -76], "600 K": [-686, -489, -296, -136], "900 K": [-194, -534, -356, -176]}, "seebeck_coefficient_by_axis_microvolt_per_K": {"a": {"300 K": [-640, -442, -252, -95], "600 K": [-728, -531, -334, -146], "900 K": [-65, -539, -367, -170]}, "c": {"300 K": [-659, -461, -270, -105], "600 K": [-739, -541, -343, -148], "900 K": [-585, -564, -370, -169]}}, "conductivity_over_relaxation_time_1e18_per_ohm_m_s": {"300 K": [0.019, 0.19, 1.9, 17], "600 K": [0.017, 0.17, 1.7, 16], "900 K": [0.036, 0.16, 1.5, 14]}, "conductivity_over_relaxation_time_by_axis_1e18_per_ohm_m_s": {"a": {"300 K": [0.021, 0.21, 2.0, 17], "600 K": [0.018, 0.18, 1.8, 16], "900 K": [0.042, 0.16, 1.6, 15]}, "c": {"300 K": [0.016, 0.16, 1.6, 16], "600 K": [0.015, 0.15, 1.5, 15], "900 K": [0.024, 0.14, 1.4, 14]}}, "undoped_seebeck_coefficient_microvolt_per_K": {"600 K": 211, "900 K": 190}, "undoped_seebeck_coefficient_with_scattering_by_density_of_states_microvolt_per_K": {"600 K": 218, "900 K": 162}, "undoped_seebeck_coefficient_by_axis_microvolt_per_K": {"a": {"600 K": 366, "900 K": 299}, "c": {"600 K": -638, "900 K": -410}}, "undoped_conductivity_over_relaxation_time_1e18_per_ohm_m_s": {"600 K": 0.00065, "900 K": 0.035}, "undoped_conductivity_over_relaxation_time_by_axis_1e18_per_ohm_m_s": {"a": {"600 K": 0.00082, "900 K": 0.044}, "c": {"600 K": 0.0003, "900 K": 0.016}}, "undoped_carriers_of_each_sign_per_cm3": {"600 K": 1.6e+16, "900 K": 8.7e+17}, "fermi_level_above_the_conduction_band_bottom_eV": {"300 K": [-0.12, -0.06, 0.0, 0.1], "600 K": [-0.31, -0.19, -0.07, 0.08], "900 K": [-0.48, -0.34, -0.15, 0.05]}, "conductivity_mass_in_electron_masses": {"300 K": [1.5, 1.5, 1.5, 1.7], "600 K": [1.7, 1.7, 1.7, 1.8], "900 K": [1.8, 1.8, 1.8, 1.9]}, "seebeck_mass_in_electron_masses": {"300 K": [3.2, 3.2, 3.3, 3.5], "600 K": [3.2, 3.2, 3.2, 2.9], "900 K": [2.7, 2.7, 2.7, 2.4]}, "highest_power_factor_over_relaxation_time_1e10_W_per_m_K2_s": {"300 K": 17, "600 K": 34, "900 K": 42}, "doping_at_that_power_factor_per_cm3": {"300 K": 5e+20, "600 K": 7e+20, "900 K": 9e+20}, "seebeck_coefficient_at_that_power_factor_microvolt_per_K": {"300 K": -136, "600 K": -171, "900 K": -183}, "gap_of_these_bands_eV": 1.04}, "structure": {"cell": {"a": 6.953, "c": 11.781}, "sites": [["La", "4a", 0, 0, 0.25], ["La", "8h", 0.1793, 0.6793, 0], ["W", "4b", 0, 0.5, 0.25], ["N", "4c", 0, 0, 0], ["N", "16l", 0.1493, 0.6493, 0.3462]], "relaxed_in": "r²SCAN", "starting_structure": "a calculated one from the Open Quantum Materials Database"}, "ground_state": {"method": "r²SCAN", "program": "dft", "energy_above_hull_meV_per_atom": 26, "magnetic_order": "none"}, "notes_on_the_results": {"notes": ["The undoped crystal's own electrons and holes change the coefficient by 10 μV/K or more up to 10¹⁹ per cm³ at 900 K, and the second set's often at heavier doping and lower temperature too. Those values hang on the gap, and on giving electrons and holes the same relaxation time. r²SCAN usually makes a gap too narrow. HSE06 gives these bands a gap of 1.57 eV.", "The bands have a gap of 1.04 eV, against a gap of 1.08 eV without spin–orbit coupling. r²SCAN puts empty f bands too low and filled ones too high, so these results would be unreliable if the narrow f bands of La lay near a band edge, which this calculation doesn't tell.", "Within 0.3 eV of their bottom, the conduction bands have minima at a point near k = (0, 0, 0.63) (2 valleys) and at the zone-boundary point k = (0.5, 0.5, 0) (2 valleys, 0.02 eV higher). Here k is in the reciprocal axes of the conventional cell. Valleys with a barrier of under 15 meV between them count as one.", "The undoped values hang on the gap, and the coefficient above all on the assumption that electrons and holes have the same relaxation time. At 600 K they hold only for a perfect crystal, since a real one's defects can outnumber so few carriers. At 300 K the gap is too wide for the sums to give them.", "The remaining notes are on the crystal's structure and ground state.", "The crystal lies 26 meV per atom above another structure of this formula, one from our own calculations in space group P6_3mc.", "At its size, the gap in r²SCAN is typically 20 to 40% too narrow, by our tests, and can be under half the real one."]}, "run_times": {"this_property": ["r²SCAN+SOC single point with band energies, 3 runs (18 atoms, 32 k-points): from 17 s (bands at 21 k-points) to 63 s (bands at 108 k-points) on 16 vCPUs, summing to 2.3 min.", "BoltzTraP2, band interpolation and Boltzmann transport (18 atoms, 11 bands, 227 irreducible k-points): 3 s on 4 vCPUs (AMD EPYC).", "BoltzTraP2, band interpolation and search for valleys (18 atoms, 11 bands, 227 irreducible k-points): 2 s on 4 vCPUs (AMD EPYC).", "Together these used 37 vCPU-minutes."]}}